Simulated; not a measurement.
{"formula": "La3Au2", "space_group": "P4/mbm", "property": "electric field gradients and quadrupole couplings", "method": {"name": "r²SCAN", "program": "dft", "known_error": "These runs use's own PAW data, which differ from the ground state's."}, "notes": ["The gradients are for atoms at rest. Vzz is the tensor's principal value of largest size. A coupling is the size of eQVzz/h, for the isotope's tabulated quadrupole moment Q (Stone, IAEA, INDC(NDS)-0833, 2021). A site's number counts its element's sites in the structure's order.", "Spin–orbit coupling is left out, which can move the gradients at and beside Au. In our tests it moved some heavy elements' by next to nothing, and Bi's in Bi₂Se₃ by over half."], "caution": "Some of these results are doubtful; see the notes after them.", "values": {"sites": {"La1": {"Vzz_1e21_V_per_m2": 8.23, "asymmetry": 0.0, "isotope": "139La", "quadrupole_coupling_size_MHz": 41.0, "highest_NQR_line_MHz": 8.79}, "La2": {"Vzz_1e21_V_per_m2": 9.91, "asymmetry": 0.3, "isotope": "139La", "quadrupole_coupling_size_MHz": 49.3, "highest_NQR_line_MHz": 10.5}, "Au": {"Vzz_1e21_V_per_m2": 23.7, "asymmetry": 0.29, "Vzz_axis": "along c", "isotope": "197Au", "quadrupole_coupling_size_MHz": 314, "highest_NQR_line_MHz": 159}}}, "structure": {"cell": {"a": 8.526, "c": 4.024}, "sites": [["La", "2a", 0, 0, 0], ["La", "4h", 0.1638, 0.6638, 0.5], ["Au", "4g", 0.3723, 0.8723, 0]], "relaxed_in": "r²SCAN", "starting_structure": "a calculated one from the Alexandria database"}, "ground_state": {"method": "r²SCAN", "program": "dft", "energy_above_hull_meV_per_atom": 36, "magnetic_order": "none"}, "notes_on_the_results": {"notes": ["By Löwdin's projections in the DFT code, Au's d orbitals hold 9.56 electrons, and dxy + dx²−y² − (dxz + dyz)/2 − dz² is −0.03, with z along the axis of Vzz. These counts move charge from anions to cations, so they compare only between sites with like neighbours, and to about 0.03 electron. A positive imbalance makes Vzz more positive, but uneven p orbitals, which aren't counted, often outweigh it.", "The gradient at Au is less sure than the known error says. Those of linear gold(I) were 11 to 38% too small, and those of square-planar gold(III) up to 1.9 mm/s off, most of all where the measured one is near zero.", "At La1 and La2, a coarser mesh of k-points may change the gradient by up to a quarter, or by 0.04 × 10²¹ V/m² where it is small."]}, "run_times": {"this_property": ["r²SCAN single point with electric field gradients (10 atoms, 1,372 k-points): 3.6 min on 4 vCPUs (Intel Xeon).", "r²SCAN single point with electric field gradients on a coarser k-mesh as a check (10 atoms, 648 k-points): 45 s on 4 vCPUs (Intel Xeon).", "r²SCAN single point (10 atoms, 300 k-points): 31 s on 4 vCPUs (AMD EPYC).", "Together these used 20 vCPU-minutes."]}}